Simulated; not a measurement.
{"formula": "Mg10Si3O14(OH)4", "space_group": "Pnnm", "property": "relaxed structure and ground state", "method": {"name": "rev-vdW-DF2", "program": "VASP 6.6.1", "in_general": "The crystal is relaxed with density functional theory in VASP, a plane-wave PAW code, using rev-vdW-DF2, a nonlocal van der Waals functional, with spin. DFT starts from a learned potential's guess (PET-MAD or PET-OMat) where that lies near the starting structure, and from the starting structure too where the guess goes far. A few collinear magnetic orders are tried wherever a moment survives, and the relaxation keeps the starting symmetry unless such an order lowers it. All this is at 0 K, for perfectly ordered crystals, without zero-point energy, spin–orbit coupling or a Hubbard U. VASP gives the energies, forces and stresses, and our own optimiser moves the atoms and the cell, with the stress corrected for the finite cutoff."}, "structure": {"cell": {"a": 5.131, "b": 14.049, "c": 8.774}, "sites": [["Mg", "4e", 0, 0, 0.3414], ["Mg", "4f", 0, 0.5, 0.3218], ["Mg", "4g", 0.3319, 0.1742, 0], ["Mg", "8h", 0.1581, 0.8231, 0.1761], ["H", "8h", 0.0793, 0.1903, 0.398], ["Si", "2a", 0, 0, 0], ["Si", "4g", 0.0146, 0.3764, 0], ["O", "4g", 0.0077, 0.2584, 0], ["O", "4g", 0.2945, 0.5862, 0], ["O", "4g", 0.3048, 0.9208, 0], ["O", "8h", 0.0187, 0.247, 0.3415], ["O", "8h", 0.145, 0.0735, 0.1455], ["O", "8h", 0.1682, 0.4138, 0.1568]], "relaxed_in": "rev-vdW-DF2", "starting_structure": "a published one from the Crystallography Open Database, whose coordinates are uncertain", "before_relaxation": {"space_group": "Pnn2", "cell": {"a": 5.109, "b": 14.024, "c": 8.733}, "sites": [["Mg", "2a", 0, 0, 0], ["Mg", "2a", 0, 0, 0.317], ["Mg", "2b", 0, 0.5, 0.3339], ["Mg", "2b", 0, 0.5, 0.9755], ["Mg", "4c", 0.1539, 0.176, 0.8383], ["Mg", "4c", 0.1642, 0.1775, 0.4873], ["Mg", "4c", 0.1721, 0.3269, 0.1572], ["H", "4c", 0.1, 0.8, 0.0625], ["H", "4c", 0.18, 0.73, 0.2125], ["Si", "2a", 0, 0, 0.6548], ["Si", "4c", 0.0141, 0.6234, 0.6574], ["O", "4c", 0.0048, 0.7402, 0.6555], ["O", "4c", 0.012, 0.7552, 0.0005], ["O", "4c", 0.022, 0.7505, 0.3174], ["O", "4c", 0.144, 0.924, 0.5094], ["O", "4c", 0.147, 0.9298, 0.8006], ["O", "4c", 0.153, 0.5855, 0.5026], ["O", "4c", 0.185, 0.5889, 0.8146], ["O", "4c", 0.1931, 0.5783, 0.1575], ["O", "4c", 0.2088, 0.9153, 0.1689]]}}, "values": {"volume_Å3_per_atom": 9.04, "density_g_per_cm3": 3.25, "formation_energy_eV_per_atom": -2.626, "band_gap_eV": 5.14, "least_direct_gap_eV": 5.14, "magnetic_order": "none"}, "measured": ["Measured at an unlisted temperature: a = 5.089 Å, b = 13.968 Å and c = 8.696 Å (Pacalo and Parise, American Mineralogist 77, 681, 1992; COD 9001445). That crystal was made under high pressure. The relaxed volume is 2.3% larger. In the measured cell, the relaxed fractional coordinates put every atom but H within 0.02 Å of its measured place, and every H within 0.12 Å. A measured place of H is often rough, above all where it was found with X-rays, which hardly see H and put it too near the atom that it is bonded to.", "The calculation began from the structure of COD 9007379 (Koch-Müller et al., Physics and Chemistry of Minerals, 2005)."], "notes_on_the_results": {"notes": ["Relaxed Mg₁₀Si₃O₁₄(OH)₄: space group Pnnm, 70 atoms in the primitive cell, 9.04 Å³ per atom, 3.25 g/cm³", "The crystal began in space group Pnn2 with 70 atoms in the primitive cell, and ended within 0.03 Å of this higher symmetry.", "Neighbours: Mg1, Mg2 and Mg3 have 6 O at 2.02 to 2.29 Å [MgO₆ octahedron, uneven bonds, angles 73 to 100°]. Mg4 has 6 O at 1.98 to 2.20 Å [MgO₆ octahedron, uneven bonds, angles 75 to 100°]. H has 1 O at 0.99 Å, and faces 1 O at 1.83 Å (O–H···O 178°). Si1 has 6 O (4 at 1.80 and 2 at 1.92 Å) [SiO₆ octahedron]. Si2 has 4 O (1 at 1.66 and 3 at 1.67 Å) [SiO₄ tetrahedron]. O1 and O6 have 1 Si at 1.66 to 1.67 Å and 3 Mg at 2.04 to 2.14 Å. O2 has 1 Si at 1.67 Å and 2 Mg at 2.12 Å. O3 has 1 Si at 1.92 Å and 5 Mg (2 at 2.16, 2 at 2.20 and 1 at 2.29 Å). O4 has 1 H at 0.99 Å and 3 Mg (2 at 1.98 and 1 at 2.02 Å). O5 has 1 Si at 1.80 Å and 4 Mg (1 at 2.11, 1 at 2.13 and 2 at 2.14 Å). The shortest Mg–Mg distance is 2.78 Å, Mg–Si 2.98 Å and Si–Si 3.48 Å.", "DFT ends in this structure both from the starting structure and from a learned potential's guess.", "Formation energy: −2.626 eV per atom, from hcp Mg (space group P6_3/mmc), H₂ molecules, Si (space group Fd-3m) and O₂ molecules.", "Magnetism: no moments survive from a start with parallel spins.", "Band gap (rev-vdW-DF2): 5.14 eV, direct, at Γ."]}, "run_times": {"this_calculation": ["The learned potential PET-MAD, first guess at the structure, which DFT may not use (70 atoms): 20 s on 4 vCPUs (AMD EPYC).", "VASP, rev-vdW-DF2 single point, 2 runs (70 atoms, 12 k-points, spin-polarised, light settings): 6.8 to 13 min each on 32 vCPUs (AMD EPYC).", "The learned potential PET-OMat, finite-difference Hessian to precondition DFT's relaxation, 3 runs (70 atoms): 23 to 33 s each on 4 vCPUs, summing to 79 s.", "VASP, rev-vdW-DF2 relaxation, 3 runs (70 atoms): from 22 min (36 k-points, 3 steps) to 55 min (6 k-points, 17 steps) on 32 vCPUs (AMD EPYC), summing to 2.0 h.", "VASP, rev-vdW-DF2 single point with band energies (70 atoms, 16 k-points, bands at 51 k-points): 20 min on 32 vCPUs (Intel Xeon).", "Together these used 84 vCPU-hours."]}}